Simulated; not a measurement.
{"formula": "CaMoO4", "space_group": "I4_1/a", "property": "point defect", "of": {"defect": "interstitial Mo"}, "method": {"name": "r²SCAN supercell at one k-point, searched from several starting structures in PBEsol, relaxed in VASP, given its energies by single points in our DFT code, corrected for its size, and set against HSE06's band edges, with VASP's changes of energy in a larger supercell of 144 atoms", "program": "VASP 6.6.1 for the supercells' structures, with our DFT code for their energies, our DFT code for the band edges and the permittivity, and pydefect 0.10.1 for the correction", "known_error": "This sort of defect wasn't checked systematically, but donors' levels deeper than 0.1 eV were 0.4 eV from measured ones on average, and anion vacancies' 0.6 eV; formation energies were 0.5 eV off for Schottky and Frenkel pairs, nearly all in halides, and a like calculation of neutral oxygen vacancies was 0.8 eV off; those tests had no larger supercell. All those tests but the oxygen vacancies' had VASP's energies for the supercells, and not our DFT code's. The cells weren't relaxed again in our DFT code, which would usually change the energies only slightly. A capture's relaxation and emission peak are more sensitive to that."}, "notes": ["Charges from +6 to 0 were calculated, in a supercell of 60 atoms whose images lie 10.0 Å apart. There, at one mean-value k-point, away from Γ, VASP relaxed 35 defect structures with PBEsol, and then, with r²SCAN, the best at each charge that the defect held. A relaxation stops, often at its first step in the second functional, once it is predicted to gain under 4 meV more in the first or 8 meV in the second, and that gain is counted. One that runs out of steps may have up to 50 meV left. The size correction (after Kumagai and Oba) uses a static permittivity of 9.5 to 11.6 by axis.", "The remaining notes are on the crystal's structure and ground state.", "In a wide-gap oxide of Ti, V, Nb, Ta, Mo or W, the gap in r²SCAN is typically 0 to 15% below the measured edge of absorption, by our tests."], "caution": "Some of these results are doubtful; see the notes after them.", "values": {"host_band_gap_eV": 4.88, "stable_charges": [4, 3, 2, 1, 0], "further_charges_may_be_stable": true, "transition_levels": [{"charges": "+4/+3", "above_valence_band_eV": 1.46, "below_conduction_band_eV": 3.42}, {"charges": "+3/+2", "above_valence_band_eV": 2.07, "below_conduction_band_eV": 2.81}, {"charges": "+2/+1", "above_valence_band_eV": 3.06, "below_conduction_band_eV": 1.82}, {"charges": "+1/0", "above_valence_band_eV": 3.69, "below_conduction_band_eV": 1.19}], "formation_energy_with_fermi_level_at_valence_band_top_eV": {"+4": -7.79, "+3": -6.33, "+2": -4.26, "+1": -1.21, "0": 2.49}, "formation_energy_with_fermi_level_in_mid_gap_eV": 0.62, "growth_for_these_energies": {"favours_the_defect": "most", "chemical_potentials_from_elements_at_0_K_eV": {"Mo": -0.07}, "in_equilibrium_with": ["solid CaMo₅O₈", "solid Ca₈Mo₇O₂₀ from the Materials Project"]}, "opposite_growth": {"chemical_potentials_from_elements_at_0_K_eV": {"Mo": -6.79}, "in_equilibrium_with": ["O₂ gas at 1000 K and 1 bar", "solid Ca₃MoO₆ from Alexandria"], "adds_to_formation_energy_eV": 6.72}, "unpaired_electrons": {"+4": 0, "+3": 1, "+2": null, "+1": 1, "0": 0}, "capture_of_a_carrier": {"charge_before": 3, "captures": "electron", "zero_phonon_line_eV": 2.81, "relaxation_energy_eV": 0.94, "mean_phonon_energy_meV": 49, "huang_rhys_factor": 19.2, "classical_barrier_to_nonradiative_capture_eV": 0.93, "emission_peak_if_radiative_eV": 1.87, "emission_width_at_300_K_eV": 0.59}}, "structure": {"origin_choice": 2, "cell": {"a": 5.226, "c": 11.382}, "sites": [["Ca", "4a", 0, 0.25, 0.125], ["Mo", "4b", 0, 0.25, 0.625], ["O", "16f", 0.1505, 0.0075, 0.7098]], "relaxed_in": "r²SCAN", "starting_structure": "a measured one from the Crystallography Open Database"}, "ground_state": {"method": "r²SCAN", "program": "our DFT code", "energy_above_hull_meV_per_atom": 0, "magnetic_order": "none"}, "notes_on_the_results": {"notes": ["Aligned by the mean electrostatic potential, HSE06's valence-band top lies 0.70 eV below r²SCAN's, and its conduction-band bottom 0.38 eV above r²SCAN's, whose gap is 3.80 eV with the supercell's settings. Unless it is said below, a deep level stays put while those edges move, so its depth changes by that edge's shift.", "The formation energies and levels are from single points in our DFT code with r²SCAN, at the same k-point, on the structures that VASP relaxed: the perfect cell's and the defect's at charges of +6, +5, +4, +3, +2, +1 and 0. The elements' energies are our DFT code's too, as the chemical potentials are. The structures, the spins, the orbitals that decide which states count, the changes in the larger supercell and the relaxation that follows a capture are VASP's. So are r²SCAN's own gap and band edges above, and the energy by which the perfect crystal traps a carrier, which therefore compares only roughly with the energies here.", "With r²SCAN, VASP also relaxed the states that are stable or nearly so in a larger supercell, of 144 atoms whose images lie 12.5 Å apart, and corrected them likewise. That changed their energies by −0.41 eV at +6, −0.35 eV at +5, −0.09 eV at +4, −0.15 eV at +3, −0.08 eV at +2, −0.03 eV at +1 and +0.04 eV at 0. The results include those changes, while the structures, the relaxation that follows a capture and any other state's energy are the first cell's. Counting from the valence-band top, the first cell alone gave (+6/+4) at 0.64 eV; (+4/+3) at 1.51 eV; (+3/+2) at 2.00 eV; (+2/+1) at 3.01 eV; (+1/0) at 3.62 eV. Not all of that is settled. A still larger cell might move (+6/+4) by up to as much again, either way.", "At a charge of +4, it has 6 O at 1.94 to 2.02 Å. At a charge of +3, with one unpaired electron and 67% of the atoms' spin on one Mo, it has 6 O at 1.92 to 2.11 Å. At a charge of +2, it has 6 O at 1.93 to 2.25 Å. At a charge of +6, it has 6 O at 1.83 to 1.96 Å. At a charge of +1, with one unpaired electron and 68% of the atoms' spin on one Mo, it has 6 O at 2.02 to 2.19 Å.", "From its element at 0 K, whatever else that would form, it costs 0.07 eV less.", "At a charge of +3 the defect can capture an electron from the conduction-band bottom, which frees 2.81 eV. The atoms then move, by 3.2 amu^½ Å in mass-weighted distance, and give 0.94 eV to phonons, so the emission peaks at 1.87 eV. Of that relaxation, 0.33 eV is the correction for the cell's size, mostly for the ions' polarisation beyond it. The motion and its forces are only those within the cell. By the forces that set off that motion, the phonons' mean energy is 49 meV, and so the Huang–Rhys factor is 19. That makes the band 0.51 eV wide at half its height in the cold, and 0.59 eV at 300 K. The two states' parabolas cross 0.93 eV up, which is the classical barrier to capture without light. Any error in HSE06's gap passes into these energies. Stiff modes rule the phonons' mean energy, so the Huang–Rhys factor is a lower bound. This isn't the light of a transition within Mo's own d or f shells, which wasn't calculated. The electron is taken from its band's edge, though by this method it first traps itself in this crystal, by 0.70 eV, which would lower the zero-phonon line by as much. In our tests in GaN, this method's emission peaks were 0.15 to 0.9 eV too low.", "Where Mo has a partly filled d or f shell, its levels are less sure, since r²SCAN misplaces such a shell. The spin isn't settled, since in the first supercell, with two unpaired electrons the charge of +2 lies only about 0.12 eV higher than with none. No run was made at a negative charge, since the search stops where PBEsol shows no level of the defect's own for more electrons, so such a state isn't ruled out. At a charge of +6 the correction for the cell's size is 8.1 eV. It takes the charge as a point, and hasn't been tested here at so high a charge, so what rests on that state is less sure than usual.", "At a charge of +6, but for the move of the valence-band top to HSE06's, holes are bound hardly more deeply than in the perfect crystal, if at all, and may lie on the host. So that charge isn't counted. Whether a charge more positive than +4 is stable isn't known, since that turns on an energy that this method can't give.", "These numbers aren't settled, and are only for information. With the Fermi level at the valence-band top, the formation energy came out at −9.40 eV at a charge of +6 and −8.54 eV at +5. Counted from the valence-band top, the runs put the level (+6/+4) at 0.81 eV.", "O₂ is taken as no richer than at 1000 K and 1 bar, and all else is at 0 K. With the Fermi level less than 2.13 eV above the valence-band top its energy is below zero, so it would form until it had pushed the Fermi level back.", "The size correction reaches 4.1 eV in the first supercell, so the energy at a charge of +4 and +3 is less sure. Its structure at a charge of 0 isn't described here, and may differ by bonds that are broken or made. Each charge's spin was chosen at a k-point that splits degenerate levels, and in PBEsol unless another came close there, so a higher one may be the true one. Only its likeliest places were calculated, so a lower one may have been missed. Only the nearest neighbours are listed, so longer bonds may be left out. In such a compound of Mo, HSE06's gap may be too wide as well as too narrow, and the levels' depths err with it. The edges' error also passes into the formation energies of charged states, and of those with a shallow or localised carrier.", "The remaining notes are on the crystal's structure and ground state.", "Learned potentials relaxed some other structures of this formula and put them higher, and DFT didn't calculate them, so one may still be lower."]}, "run_times": {"this_property": ["Our DFT code, r²SCAN single point, 9 runs: from 8 s (12 atoms, 75 k-points) to 46 s (61 atoms, 1 k-point, spin-polarised, charged cell) on 4 vCPUs, summing to 4.3 min.", "Our DFT code, HSE06 single point with band energies (12 atoms, 32 k-points, bands at 2 k-points): 21 s on 16 vCPUs (AMD EPYC).", "Our DFT code, r²SCAN single point with band energies (12 atoms, 128 k-points, bands at 4 k-points): 6 s on 4 vCPUs (AMD EPYC).", "Our DFT code, r²SCAN DFPT Γ-point phonons, permittivity and Born charges with their ground state (12 atoms, 75 k-points, further k-points of its own for the field's response): 16 s on 16 vCPUs (AMD EPYC).", "pydefect, finite-size charge corrections, 43 runs: 2 to 4 s each on 4 vCPUs, summing to 1.8 min.", "Its runs, timed or not, include those on the perfect crystal, and any on an element, but not those behind its hull of competing phases."]}}